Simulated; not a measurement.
{"material": "amorphous Zn₀.₈Si₀.₂O₁.₂ on GaN", "family": "amorphous insulators on GaN and silicon carbide", "design": {"channel": "GaN", "host": "Zn", "guest": "Si", "share": 0.2, "nitrogen": 0}, "what": "one cell of amorphous Zn₀.₈Si₀.₂O₁.₂", "formula": "Zn48O72Si12", "method": "Quenched from the melt with the learned potential PET-MAD, which also gave the vibrations, and relaxed with its cell in r²SCAN (our DFT code). The gap with vibrations is from one snapshot, so its difference from the gap at rest is noisy. A gap is at Γ. It passes over one filled level for every 20 anions, and up to as many empty ones that are spread over fewer than ten atoms. The optical permittivity is from r²SCAN in VASP.", "check_against_measurements": {"summary": "Barriers for holes were compared with 18 photoemission values from three groups, mostly of simple oxides on GaN. A change of insulator within one group's values was 0.63 eV off, against 1.03 eV for predicting no change, but among the metal oxides alone it was hardly better than predicting no change. Barriers for electrons failed the same check (1.6 eV off, no better than no change), and oxynitrides, the interface's own dipole and the other properties are unchecked.", "properties": {"barrier for holes": {"bar": "missed, with an error in a change of 0.63 eV, where 0.5 was allowed and predicting no change gives 1.03", "least_change_taken_as_resolved": "0.65 eV"}}, "failed": {"barrier for electrons": "an error in a change of 1.63 eV, against a bar of 0.50 and 1.60 for predicting no change"}}, "known_limit": "Against 12 measured cases on GaN and SiC, ten of this method's conduction edges were within about 0.8 eV, as often high as low. MgO's was about 3 eV too low, and that of an oxide of Al and Ti 1.5 eV too high. So a change in the barrier for electrons between insulators was no better than predicting none.", "caveats": ["By our own rule, a cell is partly crystallised if its cations' strongest Bragg peak is over half a perfect crystal's. Glassy ones have 0.15 to 0.4 of it, and some lie between.", "The hybrid's gaps of these glasses can miss those of real films by about 2 eV either way. Silica's is 9.9 eV against a measured 8.9 (Afanas'ev and Stesmans, 2000), and MgO's barriers on GaN are 2.3 eV for holes and 0.1 for electrons, against a measured 1.2 and 2.8 (Supardan and colleagues, 2019)."], "quench_ps": 15.3, "partly_crystallised": false, "density_g_cm3": 4.579, "optical_permittivity_zz": 3.41, "gap_ev": {"r2scan": 2.091, "hse06": 3.349, "dielectric_dependent_pbe0": 4.518, "dielectric_dependent_pbe0_with_vibrations": 4.365}, "cations": {"Si": {"anions_around": 4.0, "median_bond_angstrom": 1.626}, "Zn": {"anions_around": 4.0, "median_bond_angstrom": 1.978}}, "largest_force_left_ev_angstrom": 0.017, "structure_from_learned_potential": {"lattice_angstrom": [[11.893, 0.0, 0.0], [0.0, 11.893, 0.0], [0.0, 0.0, 11.893]], "sites_fractional": [["O", 0.825, 0.0381, 0.9167], ["Si", 0.726, 0.1182, 0.9667], ["Zn", 0.2959, 0.5888, 0.3835], ["Zn", 0.8945, 0.7571, 0.8262], ["O", 0.1879, 0.6137, 0.9824], ["O", 0.2224, 0.8862, 0.8464], ["O", 0.8347, 0.8617, 0.7053], ["O", 0.5516, 0.2634, 0.4372], ["Zn", 0.3613, 0.8372, 0.4953], ["O", 0.8264, 0.3436, 0.3178], ["Zn", 0.926, 0.1076, 0.8142], ["O", 0.6315, 0.0502, 0.0334], ["O", 0.4659, 0.3055, 0.8072], ["Zn", 0.4726, 0.6346, 0.8509], ["O", 0.532, 0.0724, 0.6654], ["O", 0.04, 0.307, 0.3556], ["Zn", 0.0239, 0.8398, 0.0718], ["Zn", 0.5332, 0.5984, 0.4088], ["Si", 0.9216, 0.3431, 0.4168], ["O", 0.4327, 0.0372, 0.9038], ["O", 0.7629, 0.6757, 0.538], ["O", 0.5935, 0.9035, 0.7978], ["Zn", 0.2714, 0.7596, 0.9981], ["O", 0.854, 0.3866, 0.8611], ["O", 0.9367, 0.0647, 0.3101], ["Zn", 0.5174, 0.1471, 0.8089], ["O", 0.0513, 0.6556, 0.5541], ["O", 0.7659, 0.7902, 0.9351], ["Si", 0.4879, 0.3788, 0.9206], ["Zn", 0.6683, 0.3264, 0.0732], ["Si", 0.2089, 0.8195, 0.2584], ["Zn", 0.7652, 0.0216, 0.3553], ["O", 0.5741, 0.5201, 0.5454], ["Zn", 0.3132, 0.1227, 0.5461], ["Zn", 0.3181, 0.3174, 0.7086], ["O", 0.0281, 0.8774, 0.5347], ["Zn", 0.7495, 0.8359, 0.559], ["Zn", 0.4183, 0.9905, 0.3116], ["O", 0.8559, 0.1053, 0.6676], ["Zn", 0.5767, 0.3591, 0.5755], ["O", 0.2634, 0.3211, 0.1669], ["O", 0.4474, 0.3022, 0.0303], ["Zn", 0.7842, 0.7279, 0.3139], ["Zn", 0.0674, 0.5853, 0.3131], ["Zn", 0.5933, 0.0768, 0.185], ["O", 0.0269, 0.2249, 0.8571], ["O", 0.6081, 0.5949, 0.7819], ["Zn", 0.5991, 0.8222, 0.229], ["O", 0.4057, 0.8919, 0.6812], ["Zn", 0.7181, 0.3209, 0.8007], ["O", 0.6017, 0.3928, 0.199], ["O", 0.2804, 0.1405, 0.7037], ["O", 0.0897, 0.8927, 0.2976], ["Zn", 0.553, 0.099, 0.4982], ["O", 0.4074, 0.3841, 0.5907], ["Zn", 0.3301, 0.9998, 0.7822], ["Zn", 0.0907, 0.3394, 0.7599], ["Zn", 0.9647, 0.8312, 0.3915], ["Zn", 0.2877, 0.1845, 0.264], ["Zn", 0.4127, 0.551, 0.6056], ["O", 0.7101, 0.2833, 0.6412], ["Zn", 0.3835, 0.1095, 0.0365], ["O", 0.2921, 0.2305, 0.4215], ["O", 0.6688, 0.1787, 0.8585], ["O", 0.3161, 0.8678, 0.3263], ["O", 0.2319, 0.3657, 0.8545], ["O", 0.0134, 0.9935, 0.1142], ["O", 0.9342, 0.6742, 0.3475], ["O", 0.0652, 0.7824, 0.7298], ["Zn", 0.8751, 0.2, 0.2183], ["Zn", 0.6677, 0.6144, 0.6412], ["O", 0.0023, 0.8546, 0.912], ["O", 0.4081, 0.0172, 0.4729], ["Zn", 0.2657, 0.3102, 0.0027], ["O", 0.059, 0.0096, 0.7603], ["Si", 0.9362, 0.4971, 0.8442], ["O", 0.7197, 0.1499, 0.256], ["O", 0.6246, 0.6662, 0.2947], ["O", 0.0027, 0.4923, 0.9666], ["O", 0.09, 0.5067, 0.167], ["O", 0.7004, 0.6155, 0.0549], ["O", 0.2098, 0.8362, 0.1229], ["O", 0.5797, 0.9599, 0.2988], ["O", 0.9409, 0.4566, 0.4884], ["O", 0.8891, 0.2465, 0.5085], ["Zn", 0.2643, 0.5252, 0.8654], ["O", 0.1937, 0.6925, 0.3001], ["Zn", 0.9345, 0.3009, 0.9797], ["O", 0.4189, 0.1079, 0.1921], ["Zn", 0.1021, 0.1281, 0.0715], ["Si", 0.7099, 0.7565, 0.0523], ["Zn", 0.6386, 0.5477, 0.1875], ["O", 0.7669, 0.8009, 0.1675], ["O", 0.1539, 0.099, 0.2365], ["O", 0.402, 0.6707, 0.4807], ["Si", 0.0976, 0.7748, 0.5954], ["O", 0.5795, 0.805, 0.0624], ["O", 0.2289, 0.1463, 0.9768], ["O", 0.2305, 0.7954, 0.5901], ["O", 0.5964, 0.8778, 0.57], ["O", 0.3367, 0.6058, 0.7396], ["Zn", 0.169, 0.3328, 0.4551], ["Zn", 0.1013, 0.3508, 0.2075], ["Si", 0.0712, 0.5804, 0.0527], ["O", 0.9983, 0.6872, 0.0851], ["Zn", 0.3127, 0.7672, 0.7401], ["O", 0.3994, 0.7658, 0.9051], ["Si", 0.09, 0.8871, 0.8163], ["Si", 0.5377, 0.934, 0.6762], ["Zn", 0.1659, 0.1382, 0.8233], ["O", 0.7171, 0.106, 0.4956], ["O", 0.7848, 0.2231, 0.0386], ["O", 0.4235, 0.4978, 0.9342], ["Zn", 0.509, 0.8894, 0.9405], ["Si", 0.7895, 0.1862, 0.5786], ["Zn", 0.9362, 0.9669, 0.6309], ["O", 0.169, 0.4957, 0.4193], ["Zn", 0.7058, 0.5635, 0.902], ["O", 0.0247, 0.4871, 0.7437], ["Zn", 0.8981, 0.6103, 0.4985], ["Zn", 0.4083, 0.3506, 0.4276], ["Zn", 0.7478, 0.919, 0.8321], ["O", 0.1663, 0.3519, 0.6189], ["Si", 0.0458, 0.0172, 0.2467], ["Zn", 0.4215, 0.387, 0.1871], ["O", 0.8064, 0.8731, 0.4058], ["O", 0.6267, 0.4015, 0.9302], ["Zn", 0.6694, 0.2898, 0.3299], ["Zn", 0.0903, 0.4978, 0.5764], ["O", 0.0005, 0.2522, 0.1173], ["O", 0.8528, 0.602, 0.8303], ["O", 0.4174, 0.4789, 0.3241]]}, "structure_after_r2scan": {"lattice_angstrom": [[12.05, -0.063, 0.074], [-0.063, 11.792, 0.034], [0.074, 0.034, 11.809]], "sites_fractional": [["O", 0.8226, 0.0396, 0.9186], ["Si", 0.7259, 0.121, 0.9687], ["Zn", 0.2939, 0.5865, 0.3785], ["Zn", 0.8931, 0.7592, 0.8288], ["O", 0.183, 0.6136, 0.9792], ["O", 0.2187, 0.8852, 0.8487], ["O", 0.8355, 0.8632, 0.7058], ["O", 0.5529, 0.2587, 0.4347], ["Zn", 0.3596, 0.836, 0.4908], ["O", 0.8291, 0.347, 0.317], ["Zn", 0.9278, 0.1089, 0.8176], ["O", 0.6314, 0.0547, 0.0386], ["O", 0.4669, 0.304, 0.8058], ["Zn", 0.4703, 0.6376, 0.8492], ["O", 0.5348, 0.0687, 0.6626], ["O", 0.0391, 0.3053, 0.3567], ["Zn", 0.0201, 0.84, 0.0736], ["Zn", 0.5281, 0.5957, 0.407], ["Si", 0.9219, 0.3432, 0.4167], ["O", 0.4355, 0.0371, 0.907], ["O", 0.764, 0.6749, 0.5338], ["O", 0.5931, 0.9031, 0.8006], ["Zn", 0.2645, 0.7632, 0.9932], ["O", 0.856, 0.3831, 0.8557], ["O", 0.9423, 0.0659, 0.315], ["Zn", 0.5212, 0.1452, 0.8065], ["O", 0.0522, 0.6579, 0.5516], ["O", 0.7639, 0.7911, 0.9357], ["Si", 0.4889, 0.3795, 0.9181], ["Zn", 0.6699, 0.3314, 0.068], ["Si", 0.2069, 0.8193, 0.2554], ["Zn", 0.7784, 0.0247, 0.36], ["O", 0.5712, 0.5191, 0.5451], ["Zn", 0.3154, 0.1187, 0.5472], ["Zn", 0.3185, 0.3149, 0.709], ["O", 0.0298, 0.8816, 0.5352], ["Zn", 0.7506, 0.8369, 0.5614], ["Zn", 0.4145, 0.9918, 0.3085], ["O", 0.8554, 0.1079, 0.672], ["Zn", 0.5744, 0.3556, 0.5742], ["O", 0.2632, 0.3238, 0.166], ["O", 0.4484, 0.3025, 0.0302], ["Zn", 0.7835, 0.7256, 0.3194], ["Zn", 0.0652, 0.5839, 0.3129], ["Zn", 0.5984, 0.0772, 0.1924], ["O", 0.0305, 0.2243, 0.8605], ["O", 0.6068, 0.6063, 0.7809], ["Zn", 0.6014, 0.8244, 0.2354], ["O", 0.4063, 0.8903, 0.6858], ["Zn", 0.7192, 0.3226, 0.7987], ["O", 0.6045, 0.3907, 0.1987], ["O", 0.2833, 0.1375, 0.7058], ["O", 0.0914, 0.8922, 0.2991], ["Zn", 0.5551, 0.0902, 0.4923], ["O", 0.4072, 0.3795, 0.5881], ["Zn", 0.3325, 0.998, 0.7889], ["Zn", 0.0918, 0.3416, 0.7612], ["Zn", 0.9657, 0.8292, 0.394], ["Zn", 0.2877, 0.1853, 0.263], ["Zn", 0.4106, 0.5478, 0.6039], ["O", 0.7075, 0.283, 0.6397], ["Zn", 0.3888, 0.1155, 0.0373], ["O", 0.2911, 0.2273, 0.4223], ["O", 0.6686, 0.18, 0.8597], ["O", 0.3149, 0.8663, 0.3203], ["O", 0.2327, 0.3649, 0.8535], ["O", 0.0133, 0.9943, 0.1167], ["O", 0.9336, 0.6735, 0.3466], ["O", 0.0647, 0.7827, 0.7304], ["Zn", 0.8785, 0.2019, 0.2183], ["Zn", 0.6626, 0.6181, 0.6361], ["O", 0.9989, 0.8587, 0.9127], ["O", 0.406, 0.0111, 0.4734], ["Zn", 0.2654, 0.3101, 0.0022], ["O", 0.0599, 0.0118, 0.7595], ["Si", 0.9345, 0.497, 0.8408], ["O", 0.7274, 0.148, 0.2595], ["O", 0.6252, 0.6659, 0.2983], ["O", 0.9982, 0.4905, 0.9647], ["O", 0.0857, 0.5056, 0.1651], ["O", 0.6991, 0.6161, 0.056], ["O", 0.2043, 0.8384, 0.1196], ["O", 0.5744, 0.9611, 0.3063], ["O", 0.9425, 0.4562, 0.4902], ["O", 0.8853, 0.2447, 0.5069], ["Zn", 0.2651, 0.5254, 0.8669], ["O", 0.1922, 0.6902, 0.2961], ["Zn", 0.9362, 0.3036, 0.9803], ["O", 0.4217, 0.1139, 0.1945], ["Zn", 0.1032, 0.1287, 0.0687], ["Si", 0.7087, 0.7582, 0.0554], ["Zn", 0.6385, 0.5476, 0.1905], ["O", 0.7657, 0.8019, 0.1709], ["O", 0.1551, 0.1004, 0.2351], ["O", 0.3977, 0.6682, 0.4772], ["Si", 0.0979, 0.7778, 0.5949], ["O", 0.5804, 0.8063, 0.0672], ["O", 0.2324, 0.1446, 0.9767], ["O", 0.2295, 0.799, 0.5893], ["O", 0.596, 0.8668, 0.5744], ["O", 0.3361, 0.605, 0.7379], ["Zn", 0.1684, 0.3286, 0.4549], ["Zn", 0.1026, 0.3498, 0.208], ["Si", 0.0672, 0.5792, 0.0501], ["O", 0.994, 0.6859, 0.0804], ["Zn", 0.3106, 0.7659, 0.7377], ["O", 0.3969, 0.7666, 0.9072], ["Si", 0.0886, 0.8884, 0.8168], ["Si", 0.5374, 0.9294, 0.678], ["Zn", 0.1673, 0.139, 0.8232], ["O", 0.7179, 0.0996, 0.5004], ["O", 0.7855, 0.2278, 0.0379], ["O", 0.4233, 0.4975, 0.9322], ["Zn", 0.5086, 0.8878, 0.9446], ["Si", 0.7874, 0.1847, 0.5809], ["Zn", 0.9372, 0.9708, 0.6318], ["O", 0.1681, 0.4932, 0.417], ["Zn", 0.7039, 0.5735, 0.899], ["O", 0.0257, 0.4894, 0.7418], ["Zn", 0.8993, 0.6099, 0.5014], ["Zn", 0.4102, 0.345, 0.4246], ["Zn", 0.7457, 0.9216, 0.8309], ["O", 0.167, 0.3511, 0.6188], ["Si", 0.0485, 0.0176, 0.2487], ["Zn", 0.4237, 0.3855, 0.1831], ["O", 0.8102, 0.8733, 0.4078], ["O", 0.6258, 0.4051, 0.9254], ["Zn", 0.6734, 0.2898, 0.3294], ["Zn", 0.0919, 0.4982, 0.5747], ["O", 0.0022, 0.2518, 0.1165], ["O", 0.8522, 0.6021, 0.8272], ["O", 0.4173, 0.4765, 0.3207]]}, "run_times": ["r²SCAN and HSE06 on the channel's crystal in our DFT code (4 atoms): 11 s on 16 vCPUs (Intel Xeon).", "melt, quench and vibrations of the glass with PET-MAD, 6 runs (132 atoms): 2,754 to 3,947 s each on 4 vCPUs (AMD EPYC).", "r²SCAN relaxation of the glass in our DFT code, 6 runs (132 atoms): 155 to 936 s each on 16 vCPUs (AMD EPYC, Intel Xeon).", "levels of the glass in our DFT code, once with HSE06 and twice with dielectric-dependent PBE0, 6 runs (132 atoms): 481 to 1,036 s each on 16 vCPUs (AMD EPYC, Intel Xeon).", "melt and quench of the insulator on the channel with PET-MAD, 10 runs (320 atoms): 1,332 to 3,681 s each on 16 vCPUs (AMD EPYC).", "r²SCAN relaxation of the stack in our DFT code, 10 runs (410 atoms): 461 to 967 s each on 16 vCPUs (AMD EPYC, Intel Xeon)."]}